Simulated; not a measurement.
{"formula": "Sc2ZrP3", "space_group": "Pnma", "property": "Bader charges", "method": {"name": "r²SCAN, with Bader's analysis of the density", "program": "our DFT code", "known_error": "In our tests on over 100 crystals, our DFT code's and VASP's mean charges of an element differed by 0.01 e in the median, and by about 0.3 e at most, in perchlorates, where our DFT code's match a calculation with all the electrons."}, "notes": ["A Bader charge is not an oxidation state: in a salt it's usually smaller, and in an alloy it also counts how the atoms share the space.", "Our own script averages the atoms' charges, and gives any maximum of the density on a bond between two like atoms of a non-metal or metalloid to those atoms.", "Electrons between the atoms, as in an electride, count as an atom's unless the density has a maximum there."], "values": {"mean_charges_e": {"Sc": 1.68, "Zr": 1.83, "P": -1.73}, "mean_basin_volumes_Å3": {"Sc": 10.5, "Zr": 13.5, "P": 25.8}}, "structure": {"cell": {"a": 7.495, "b": 5.301, "c": 11.248}, "sites": [["Sc", "4c", 0.1245, 0.25, 0.083], ["Sc", "4c", 0.1243, 0.25, 0.7507], ["Zr", "4c", 0.1251, 0.25, 0.4157], ["P", "4c", 0.3745, 0.25, 0.9166], ["P", "4c", 0.3749, 0.25, 0.2497], ["P", "4c", 0.3745, 0.25, 0.5835]], "relaxed_in": "r²SCAN", "starting_structure": "a calculated one from the Alexandria database"}, "ground_state": {"method": "r²SCAN", "program": "our DFT code", "energy_above_hull_meV_per_atom": 0, "magnetic_order": "none"}, "run_times": {"this_property": ["Our DFT code, r²SCAN single point with Bader charges (24 atoms, 210 k-points): 23 s on 16 vCPUs (AMD EPYC)."]}}